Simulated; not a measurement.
{"formula": "DyPdGe", "space_group": "Imm2", "property": "relaxed structure and formation energy", "method": {"name": "r²SCAN", "program": "our DFT code", "known_error": "On compounds of trivalent lanthanides with 4f in the core in our tests, it missed measured volumes by 1.5% and five formation enthalpies by 0.1 eV per atom on average. Its competing phases and elements may have used any of our builds. Put on one zero, their energies agreed within 0.13 meV per atom in nine of ten, but about one magnetic run in fifty ended in another state."}, "notes": ["A learned potential took the relaxation's first steps, and DFT finished it. No distortion of lower symmetry was looked for, except any that an order of spins or orbitals brings, so the crystal may be unstable against one.", "The hull is built from a list of measured and predicted phases of these elements, in the same method. Most of those were relaxed by a learned potential and then loosely by DFT, which in a few left the potential's cell as it was.", "The states at the Fermi level are averaged over about 0.1 eV.", "A label such as Dy1 counts that element's sites, in the structure's order.", "Dy is calculated as trivalent, with its 4f electrons held in the core, so their moment and levels are left out. Its PAW file is pslibrary's, regenerated with an added f projector that was set by agreement with VASP.", "Holding 4f in the core leaves false steps in formation energy from one lanthanide to the next. The energy above the hull mostly cancels these steps. A frozen 4f shell overstates the lanthanides' contraction."], "values": {"formation_energy_eV_per_atom": -1.063, "energy_above_hull_meV_per_atom": 0, "band_gap_eV": 0.0, "states_at_fermi_level_per_eV_per_atom": 0.36, "unenhanced_sommerfeld_coefficient_mJ_per_K2_per_mol_of_atoms": 0.86, "density_g_per_cm3": 9.8, "volume_Å3_per_atom": 19.29, "magnetic_order_without_4f_moments": "none", "dimensions_of_bonding": 3, "is_polar": true, "nearest_neighbours_Å": {"Pd–Ge": 2.54, "Dy–Pd": 2.94, "Dy–Ge": 2.97}, "neighbours": {"Dy1": "6 Ge (2 at 2.97 and 4 at 2.99 Å), 6 Pd (2 at 3.19 and 4 at 3.24 Å) and 2 Dy at 3.54 Å", "Dy2": "6 Ge (4 at 3.07 and 2 at 3.17 Å), 6 Pd (4 at 3.10 and 2 at 3.12 Å) and 2 Dy at 3.55 Å", "Dy3 and Dy4": "6 Pd at 2.94 to 3.19 Å, 6 Ge at 3.01 to 3.26 Å and 2 Dy at 3.53 to 3.55 Å", "Pd1": "3 Ge (2 at 2.54 and 1 at 2.55 Å), 6 Dy at 2.94 to 3.19 Å and 1 Pd at 3.04 Å", "Pd2": "4 Ge (2 at 2.54, 1 at 2.58 and 1 at 2.95 Å) and 6 Dy at 3.03 to 3.19 Å", "Pd3": "4 Ge (2 at 2.56, 1 at 2.62 and 1 at 2.75 Å) and 6 Dy at 2.99 to 3.24 Å", "Ge1": "4 Pd (1 at 2.55, 2 at 2.56 and 1 at 2.95 Å) and 6 Dy (1 at 2.97, 4 at 3.07 and 1 at 3.26 Å)", "Ge2": "4 Pd (2 at 2.54, 1 at 2.58 and 1 at 2.75 Å) and 6 Dy at 3.01 to 3.20 Å", "Ge3": "3 Pd (2 at 2.54 and 1 at 2.62 Å), 1 Ge at 2.71 Å and 6 Dy at 2.99 to 3.19 Å"}, "lowest_mixture_of_other_formulas": [{"formula": "Dy3Pd2Ge3", "space_group": "Cmcm", "share_of_atoms": 0.667, "formation_energy_eV_per_atom": -1.037, "structure_is_from": "Alexandria"}, {"formula": "DyPd2Ge", "space_group": "Pnma", "share_of_atoms": 0.333, "formation_energy_eV_per_atom": -0.954, "structure_is_from": "the Materials Project"}], "energy_above_that_mixture_meV_per_atom": -53}, "structure": {"cell": {"a": 4.374, "b": 20.967, "c": 7.572}, "sites": [["Dy", "2a", 0, 0, 0], ["Dy", "2b", 0, 0.5, 0.0812], ["Dy", "4d", 0, 0.1664, 0.0822], ["Dy", "4d", 0, 0.3326, 0.0081], ["Pd", "4d", 0, 0.0726, 0.371], ["Pd", "4d", 0, 0.2337, 0.7152], ["Pd", "4d", 0, 0.3955, 0.3749], ["Ge", "4d", 0, 0.0928, 0.7034], ["Ge", "4d", 0, 0.2646, 0.3859], ["Ge", "4d", 0, 0.4355, 0.7023]], "relaxed_in": "r²SCAN", "before_relaxation": {"source": "a calculated one from the Materials Project", "space_group": "Imm2", "cell": {"a": 4.334, "b": 20.896, "c": 7.495}, "sites": [["Dy", "2a", 0, 0, 0], ["Dy", "2b", 0, 0.5, 0.0837], ["Dy", "4d", 0, 0.1665, 0.0862], ["Dy", "4d", 0, 0.3322, 0.0069], ["Pd", "4d", 0, 0.0724, 0.3728], ["Pd", "4d", 0, 0.234, 0.7155], ["Pd", "4d", 0, 0.3958, 0.3769], ["Ge", "4d", 0, 0.0945, 0.7045], ["Ge", "4d", 0, 0.2669, 0.387], ["Ge", "4d", 0, 0.4354, 0.7032]]}}, "notes_on_the_results": {"notes": ["The formation energy is relative to hcp Dy (taken without spin, though weak 5d moments would lower that metal by about 20 meV per atom in r²SCAN with 4f frozen), fcc Pd (ferromagnetic in r²SCAN, unlike the real metal; the moments lower that metal by about 10 meV per Pd atom) and diamond Ge.", "Another structure of this formula, one from the Materials Project in space group Pmmn, lies 4 meV per atom below the crystal, which counts as a tie, and has nearly the same volume.", "The relaxed crystal is itself among the listed phases, one from the Materials Project, and the Materials Project or the COD lists a sample in its space group.", "No lower state came from starting with parallel spins."]}, "run_times": {"relaxation_and_ground_state": ["The learned potential PET-OMat, first guess at the structure, which DFT may not use (18 atoms): 8 s on 4 vCPUs (Intel Xeon).", "Our DFT code, r²SCAN single point (18 atoms, 36 k-points, spin-polarised): 15 s on 16 vCPUs (AMD EPYC).", "Our DFT code, r²SCAN single point, 4 runs (18 atoms): from 30 s (135 k-points, light settings) to 1.9 min (135 k-points, spin-polarised, light settings) on 4 vCPUs, summing to 4.4 min.", "Our DFT code, r²SCAN relaxation (18 atoms, 135 k-points, 7 steps): 75 s on 16 vCPUs (Intel Xeon).", "Our DFT code, r²SCAN single point with band energies (18 atoms, 200 k-points, bands at 142 k-points): 5 s on one H100 GPU.", "Together these used 42 vCPU-minutes and 5 s of an H100."]}}